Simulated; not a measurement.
{"formula": "SrPdNpO6", "space_group": "P-31c", "property": "band gap", "method": {"name": "HSE06, without phonons or spin–orbit coupling", "program": "dft", "known_error": "We have no test on such magnets, and in our tests on four magnetic dioxides of actinides HSE06 missed the measured gap by 0.3 eV on average."}, "notes": ["Spin–orbit coupling, which is left out, splits a partly filled f shell, and may change this gap markedly.", "The remaining notes are on the crystal's structure and ground state.", "A partly filled 5f shell has several states in r²SCAN, and a calculation can end in one that is up to 0.1 eV per atom above the lowest, with another gap and another ranking of the magnetic orders.", "The ground state's moments on neptunium are the spins alone, without the orbital moments that spin–orbit coupling brings. The real moments on neptunium, and their order, may be quite different, or they may vanish.", "r²SCAN puts the filled 5f levels of neptunium too high and the empty ones too low, so the real gap may be much wider than r²SCAN's, as it was by 1.5 to 2 eV in our tests of three dioxides.", "r²SCAN can choose the wrong magnetic order, or give one to a crystal that really has none."], "caution": "The crystal's structure or ground state is in some doubt; see the notes after the results.", "structure": {"cell": {"a": 5.318, "c": 10.973}, "sites": [["Sr", "2b", 0, 0, 0], ["Pd", "2c", "1/3", "2/3", 0.25], ["Np", "2d", "2/3", "1/3", 0.25], ["O", "12i", 0.0083, 0.366, 0.1476]], "relaxed_in": "r²SCAN", "starting_structure": "a calculated one from the Alexandria database"}, "values": {"band_gap_eV": 2.97, "gap_type": "direct", "valence_top_at": "Γ", "conduction_bottom_at": "Γ", "least_direct_gap_eV": 2.97, "band_gap_with_spin_orbit_eV": null}, "ground_state": {"method": "r²SCAN", "program": "dft", "energy_above_hull_meV_per_atom": 48, "band_gap_eV": 1.53, "band_gap_with_spin_orbit_eV": 1.37, "magnetic_order": "ferromagnetic", "kind_of_order_is_decided_in_this_method": false}, "notes_on_the_results": {"notes": ["Both edges belong to the majority spin.", "HSE06 with spin–orbit coupling isn't set up here for magnets. The change that the coupling makes in r²SCAN would leave a gap of 2.82 eV, but what it does to this partly filled shell there needn't hold in HSE06.", "The remaining notes are on the crystal's structure and ground state.", "The magnetic order is undecided, since the lowest states are too close to rank with confidence."]}, "run_times": {"this_property": ["HSE06 single point with band energies, 2 runs (18 atoms, 32 k-points, bands at 1 k-point, spin-polarised): 98 s to 2.4 min each on 16 vCPUs (Intel Xeon).", "PBEsol+U single point, 2 runs (18 atoms, 12 k-points, spin-polarised): 15 s each on 4 vCPUs (Intel Xeon).", "PBEsol+U search for the lowest filling of the orbitals (18 atoms, 12 k-points, spin-polarised, light settings): 2.3 min on 4 vCPUs (Intel Xeon).", "Together these used 75 vCPU-minutes."]}}